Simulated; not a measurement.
{"formula": "Ca3Pd3Al8", "space_group": "C2/m", "property": "relaxed structure and formation energy", "method": {"name": "r²SCAN", "program": "dft", "known_error": "On alloys and other crystals with few anions or none in our tests, it missed measured formation enthalpies by 0.05 eV per atom and volumes by 1.5% on average. Its competing phases and elements may have used any of our builds. Put on one zero, their energies agreed within 0.13 meV per atom in nine of ten, but about one magnetic run in fifty ended in another state."}, "notes": ["A learned potential took the relaxation's first steps, and DFT finished it. No distortion of lower symmetry was looked for, except any that an order of spins or orbitals brings, so the crystal may be unstable against one.", "The hull is built from a list of measured and predicted phases of these elements, in the same method. Most of those were relaxed by a learned potential and then loosely by DFT, which in a few left the potential's cell as it was.", "In our tests the cohesive energies of 22 transition metals missed by 0.4 eV per atom on average, and a compound carries its elements' errors in proportion.", "The states at the Fermi level are averaged over about 0.1 eV.", "A label such as Ca1 counts that element's sites, in the structure's order.", "The formation energy is relative to fcc Ca, fcc Pd (ferromagnetic in r²SCAN, unlike the real metal; the moments lower that metal by about 10 meV per Pd atom) and fcc Al.", "Our list of phases has no other structure of this formula, so none was compared."], "values": {"formation_energy_eV_per_atom": -0.592, "energy_above_hull_meV_per_atom": 67, "cohesive_energy_eV_per_atom": 3.97, "band_gap_eV": 0.0, "states_at_fermi_level_per_eV_per_atom": 0.25, "unenhanced_sommerfeld_coefficient_mJ_per_K2_per_mol_of_atoms": 0.6, "density_g_per_cm3": 4.14, "volume_Å3_per_atom": 18.78, "magnetic_order": "none", "dimensions_of_bonding": 3, "is_polar": false, "nearest_neighbours_Å": {"Pd–Al": 2.54, "Ca–Al": 2.98}, "neighbours": {"Ca1": "8 Al (2 at 3.19, 2 at 3.20 and 4 at 3.23 Å), 4 Pd at 3.43 Å and 2 Ca at 3.78 Å [4 more Al at 3.71 Å]", "Ca2": "11 Al at 2.98 to 3.42 Å, 5 Pd (1 at 3.14, 2 at 3.19 and 2 at 3.56 Å) and 1 Ca at 3.78 Å", "Pd1": "8 Al (2 at 2.56, 2 at 2.63 and 4 at 2.70 Å) [distorted cube]", "Pd2": "5 Al at 2.54 to 2.61 Å and 5 Ca (1 at 3.14, 2 at 3.19 and 2 at 3.43 Å)", "Al1": "1 Pd at 2.56 Å, 5 Al (2 at 2.69, 2 at 2.89 and 1 at 2.90 Å) and 4 Ca (2 at 3.06, 1 at 3.18 and 1 at 3.19 Å)", "Al2": "4 Pd (2 at 2.54, 1 at 2.58 and 1 at 2.63 Å), 2 Al at 2.86 Å and 4 Ca (2 at 3.07, 1 at 3.20 and 1 at 3.42 Å)", "Al3": "1 Pd at 2.60 Å, 4 Al (2 at 2.69, 1 at 2.78 and 1 at 2.90 Å) and 5 Ca (2 at 2.98, 2 at 3.23 and 1 at 3.42 Å)", "Al4": "3 Pd (1 at 2.61 and 2 at 2.70 Å), 6 Al at 2.78 to 3.07 Å and 2 Ca at 3.13 and 3.23 Å"}, "shortest_distances_of_other_pairs_Å": {"Pd–Pd": 3.46}, "lowest_mixture_of_other_formulas": [{"formula": "Ca2Pd3Al9", "space_group": "Cmcm", "share_of_atoms": 0.5, "formation_energy_eV_per_atom": -0.659, "structure_is_by_analogy": true}, {"formula": "CaPdAl2", "space_group": "Cmcm", "share_of_atoms": 0.286, "formation_energy_eV_per_atom": -0.702, "structure_is_by_analogy": true}, {"formula": "Ca2PdAl3", "space_group": "P6_3/mmc", "share_of_atoms": 0.214, "formation_energy_eV_per_atom": -0.598, "structure_is_from": "Alexandria"}], "energy_above_that_mixture_meV_per_atom": 67}, "structure": {"cell": {"a": 15.733, "b": 4.44, "c": 9.014, "beta": 123.37}, "sites": [["Ca", "2a", 0, 0, 0], ["Ca", "4i", 0.2877, 0, 0.2976], ["Pd", "2c", 0, 0, 0.5], ["Pd", "4i", 0.3345, 0, 0.0011], ["Al", "4i", 0.1344, 0, 0.4231], ["Al", "4i", 0.1394, 0, 0.8428], ["Al", "4i", 0.3446, 0, 0.7225], ["Al", "4i", 0.4951, 0, 0.325]], "relaxed_in": "r²SCAN", "before_relaxation": {"source": "a calculated one from the Alexandria database", "space_group": "C2/m", "cell": {"a": 15.823, "b": 4.466, "c": 9.093, "beta": 123.8}, "sites": [["Ca", "2a", 0, 0, 0], ["Ca", "4i", 0.2875, 0, 0.2958], ["Pd", "2c", 0, 0, 0.5], ["Pd", "4i", 0.338, 0, 0.0001], ["Al", "4i", 0.1348, 0, 0.4234], ["Al", "4i", 0.1404, 0, 0.8458], ["Al", "4i", 0.3456, 0, 0.7215], ["Al", "4i", 0.4958, 0, 0.3259]]}}, "notes_on_the_results": {"notes": ["No moments survive from a start with parallel spins.", "Its electrons could fill whole bands, but these overlap the next by at least 1.33 eV."]}, "run_times": {"relaxation_and_ground_state": ["The learned potential PET-MAD, first guess at the structure, which DFT may not use (14 atoms): 14 s on 4 vCPUs (AMD EPYC).", "r²SCAN single point, 2 runs (14 atoms): 14 s (135 k-points, light settings) and 22 s (40 k-points, spin-polarised) on 4 vCPUs (AMD EPYC).", "r²SCAN single point, 2 runs (14 atoms): 11 s (360 k-points) and 11 s (135 k-points, spin-polarised, light settings) on 16 vCPUs (AMD EPYC).", "r²SCAN relaxation, 2 runs (14 atoms): 13 s (144 k-points, 6 steps) and 20 s (360 k-points, 5 steps) on 16 vCPUs (AMD EPYC).", "r²SCAN single point with band energies (14 atoms, 189 k-points, bands at 270 k-points): 21 s on 16 vCPUs (AMD EPYC).", "Together these used 24 vCPU-minutes."]}}